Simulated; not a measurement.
{"formula": "BaZr(PO4)2", "space_group": "P-3", "property": "Bader charges", "method": {"name": "r²SCAN, with Bader's analysis of the density", "program": "our DFT code", "known_error": "In our tests on over 100 crystals, our DFT code's and VASP's mean charges of an element differed by 0.01 e in the median, and by about 0.3 e at most, in perchlorates, where our DFT code's match a calculation with all the electrons."}, "notes": ["A Bader charge is not an oxidation state: in a salt it's usually smaller, and in an alloy it also counts how the atoms share the space.", "Our own script averages the atoms' charges, and gives any maximum of the density on a bond between two like atoms of a non-metal or metalloid to those atoms.", "The remaining notes are on the crystal's structure and ground state.", "The gap in r²SCAN is typically 20 to 30% too narrow, by our tests."], "structure": {"cell": {"a": 5.143, "c": 7.669}, "sites": [["Ba", "1a", 0, 0, 0], ["Zr", "1b", 0, 0, 0.5], ["P", "2d", "1/3", "2/3", 0.2605], ["O", "2d", "1/3", "2/3", 0.064], ["O", "6g", 0.1028, 0.3532, 0.3313]], "relaxed_in": "r²SCAN", "starting_structure": "a calculated one from the Alexandria database"}, "values": {"mean_charges_e": {"Ba": 1.72, "Zr": 2.81, "P": 3.89, "O": -1.54}, "mean_basin_volumes_Å3": {"Ba": 24.9, "Zr": 10.0, "P": 2.8, "O": 16.7}}, "ground_state": {"method": "r²SCAN", "program": "our DFT code", "energy_above_hull_meV_per_atom": 0, "magnetic_order": "none"}, "run_times": {"this_property": ["Our DFT code, r²SCAN single point with Bader charges (12 atoms, 245 k-points): 15 s on 4 vCPUs (AMD EPYC)."]}}